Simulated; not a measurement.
{"formula": "CuCrHfS4", "space_group": "P2/m", "property": "band gap", "method": {"name": "HSE06, without phonons or spin–orbit coupling, but for the values that name the coupling", "program": "dft", "known_error": "In our tests on 44 magnetic insulators of 3d metals, HSE06 missed the measured gap, mostly an edge of absorption, by 0.7 eV on average, and was usually too wide."}, "notes": ["Whether the gap is direct is judged in the zone of the magnetic cell, which is twice as large as the crystal's primitive cell and folds its bands.", "HSE06 can open a false gap in a magnetic chalcogenide, pnictide or intermetallic compound of V, Cr, Fe, Co or Ni that is really a metal, or make a real gap far too wide: in one of our tests three times the measured one.", "That is with the moments along c, and is only an estimate, since a magnet's band edges may be other states in the two methods.", "The remaining notes are on the crystal's structure and ground state.", "r²SCAN can choose the wrong magnetic order, or give one to a crystal that really has none."], "caution": "The crystal's structure or ground state is in some doubt; see the notes after the results.", "structure": {"cell": {"a": 5.864, "b": 3.559, "c": 6.082, "beta": 91.62}, "sites": [["Cu", "1a", 0, 0, 0], ["Cr", "1d", 0.5, 0, 0], ["Hf", "1h", 0.5, 0.5, 0.5], ["S", "2m", 0.2542, 0, 0.3174], ["S", "2n", 0.2598, 0.5, 0.8403]], "relaxed_in": "r²SCAN", "starting_structure": "a calculated one from the Materials Project"}, "values": {"band_gap_eV": 1.1, "gap_type": "direct", "least_direct_gap_eV": 1.1, "band_gap_with_spin_orbit_eV": 1.1}, "ground_state": {"method": "r²SCAN", "program": "dft", "energy_above_hull_meV_per_atom": 81, "band_gap_eV": 0.49, "band_gap_with_spin_orbit_eV": 0.49, "magnetic_order": "antiferromagnetic"}, "notes_on_the_results": {"notes": ["Spin–orbit coupling doesn't change the gap in r²SCAN on this structure, and so is taken not to change HSE06's.", "The remaining notes are on the crystal's structure and ground state.", "The crystal lies 81 meV per atom above another structure of this formula, one from the Materials Project in space group Imma."]}, "run_times": {"this_property": ["HSE06 single point with band energies (14 atoms, 36 k-points, bands at 4 k-points, spin-polarised): 49 s on 16 vCPUs (AMD EPYC)."]}}